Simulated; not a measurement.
{"formula": "CuFe2S3", "space_group": "Pnma", "property": "band gap and magnetic moments under pressure", "method": {"name": "r²SCAN, from cells of slightly less and more volume with the shape and atoms relaxed, at 0 K", "program": "dft", "known_error": "In our tests of r²SCAN on nine mostly stiff crystals without moments, the gap's dE/d ln V was on average 1.0 eV from the measured one and its dE/dP 7 meV per GPa, though a soft crystal's error per GPa can be many times that, and those tests say nothing of a magnet's slopes."}, "notes": ["The remaining notes are on the crystal's structure and ground state.", "r²SCAN's large moments can open a gap in a chalcogenide or pnictide of Fe, Co or Ni that is really a metal, as FeSe is, though a real gap may also be over twice as wide.", "r²SCAN can choose the wrong magnetic order, or give one to a crystal that really has none."], "caution": "Some of these results are doubtful; see the notes after them.", "structure": {"cell": {"a": 6.224, "b": 11.027, "c": 6.426}, "sites": [["Cu", "4c", 0.1194, 0.25, 0.0812], ["Fe", "8d", 0.1326, 0.0858, 0.5829], ["S", "4c", 0.2548, 0.25, 0.4103], ["S", "8d", 0.2357, 0.5857, 0.4104]], "relaxed_in": "r²SCAN", "starting_structure": "a measured one from the Crystallography Open Database"}, "values": {"gap_slope_with_pressure_meV_per_GPa": null, "gap_slope_with_log_volume_eV": null, "least_direct_gap_slope_with_log_volume_eV": 0.59, "log_moment_slope_with_log_volume": 0.39, "hydrostatic_bulk_modulus_GPa": 70.0}, "measured": ["Measured: bulk modulus 64 GPa (orthorhombic cubanite, powder, 300 K, XRD volume compression).", "Measured: bulk modulus 55 GPa (orthorhombic cubanite, single crystal, 300 K, single-crystal XRD compression)."], "ground_state": {"method": "r²SCAN", "program": "dft", "energy_above_hull_meV_per_atom": 0, "band_gap_eV": 0.81, "magnetic_order": "antiferromagnetic"}, "notes_on_the_results": {"notes": ["With 2% less and more volume (steps of 0.02 in ln V), and the shape and atoms relaxed, in the same magnetic order, the pressure changes by +1.46 and −1.34 GPa, which is a bulk modulus of 70.0 GPa. Each 1% of volume changes a by 0.35%, b by 0.34% and c by 0.31%.", "The r²SCAN gap changes by −35 meV when squeezed and by +13 meV when stretched. Those make no single slope, as the top of the valence bands moves to another k-point when stretched. The squeezed side alone gives a dE/d ln V of 1.77 eV and the stretched side 0.65, and neither counts as a result.", "The least direct gap changes by −15 meV when squeezed and by +8 meV when stretched, so its dE/d ln V is 0.59 eV and its dE/dP is −8.4 meV per GPa. The two sides differ, so that slope is rough.", "The integral of the spin density's size, which is 1.22 μB per atom, changes by −0.81% when squeezed and by +0.77% when stretched, so d ln m/d ln V is 0.39.", "A slope of under 1 eV in the volume is within the method's error, so even its sign is unsure."]}, "run_times": {"this_property": ["r²SCAN relaxation in a fixed cell, 6 runs (24 atoms, 90 k-points, spin-polarised): from 50 s (2 steps) to 73 s (4 steps) on 16 vCPUs (AMD EPYC), summing to 6.2 min.", "r²SCAN single point with band energies, 3 runs (24 atoms, 90 k-points, bands at 35 k-points, spin-polarised): 40 to 54 s each on 16 vCPUs (AMD EPYC), summing to 2.4 min.", "Together these used 2.3 vCPU-hours."]}}